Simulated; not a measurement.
{"formula": "CuSO3", "space_group": "C2/m", "property": "relaxed structure and formation energy", "method": {"name": "r²SCAN+rVV10", "program": "dft", "known_error": "On layered crystals in our tests, it missed measured formation enthalpies by 0.08 eV per atom and volumes by 1.9% on average. Its competing phases and elements may have used any of our builds. Put on one zero, their energies agreed within 0.13 meV per atom in nine of ten, but about one magnetic run in fifty ended in another state."}, "notes": ["The hull is built from a list of measured and predicted phases of these elements, in the same method. Most of those were relaxed by a learned potential and then loosely by DFT, which in a few left the potential's cell as it was.", "In our tests the cohesive energies of 22 transition metals missed by 0.4 eV per atom on average, and a compound carries its elements' errors in proportion.", "A label such as O1 counts that element's sites, in the structure's order.", "The formation energy is relative to fcc Cu, orthorhombic S₈ and O₂ molecules.", "r²SCAN binds monovalent Cu in oxides too weakly against divalent Cu and the metal, by about 0.1 eV for each Cu atom in our test against measurement. So it makes Cu₂O unstable against CuO and Cu, though the real one is stable.", "Its gap is called direct or indirect in the zone of the magnetic cell, which is twice as large as the crystal's primitive cell and folds its bands.", "Without a U, the gap in r²SCAN+rVV10 of a compound with moments on an open d shell can be several times too narrow.", "r²SCAN+rVV10 can choose the wrong magnetic order, or give one to a crystal that really has none."], "values": {"formation_energy_eV_per_atom": -1.019, "energy_above_hull_meV_per_atom": 148, "cohesive_energy_eV_per_atom": 4.17, "band_gap_eV": 1.12, "gap_is_direct": false, "least_direct_gap_eV": 1.15, "density_g_per_cm3": 3.63, "volume_Å3_per_atom": 13.15, "magnetic_order": "antiferromagnetic", "kind_of_order_is_decided_in_this_method": true, "net_moment_μB_per_formula_unit": 0.0, "dimensions_of_bonding": 2, "is_polar": false, "nearest_neighbours_Å": {"S–O": 1.52, "Cu–O": 1.93}, "neighbours": {"Cu": "4 O (2 at 1.93 and 2 at 1.96 Å) [CuO₄ square]", "S": "3 O (2 at 1.52 and 1 at 1.61 Å)", "O1": "1 S at 1.61 Å and 2 Cu at 1.96 Å", "O2": "1 S at 1.52 Å and 1 Cu at 1.93 Å (S–O–Cu 131°)"}, "shortest_distances_of_other_pairs_Å": {"Cu–Cu": 3.15}, "lowest_mixture_of_other_formulas": [{"formula": "CuSO4", "space_group": "Pnma", "share_of_atoms": 0.9, "formation_energy_eV_per_atom": -1.265, "structure_is_from": "the Materials Project"}, {"formula": "CuS", "space_group": "R-3m", "share_of_atoms": 0.1, "formation_energy_eV_per_atom": -0.291, "structure_is_from": "our own calculations"}], "energy_above_that_mixture_meV_per_atom": 148}, "structure": {"cell": {"a": 6.295, "b": 6.989, "c": 6.682, "beta": 116.52}, "sites": [["Cu", "4e", 0.25, 0.25, 0], ["S", "4i", 0.1776, 0, 0.3293], ["O", "4i", 0.2676, 0, 0.1384], ["O", "8j", 0.0236, 0.1781, 0.2715]], "relaxed_in": "r²SCAN+rVV10", "before_relaxation": {"source": "a calculated one from the Alexandria database", "space_group": "C2/m", "cell": {"a": 6.991, "b": 6.938, "c": 7.133, "beta": 119.04}, "sites": [["Cu", "4e", 0.25, 0.25, 0], ["S", "4i", 0.1633, 0, 0.3124], ["O", "4i", 0.2594, 0, 0.1489], ["O", "8j", 0.0226, 0.1805, 0.2572]]}}, "notes_on_the_results": {"notes": ["DFT reaches this structure both by itself and after a learned potential has taken the relaxation's first steps. No distortion of lower symmetry was looked for, except any that an order of spins or orbitals brings, so the crystal may be unstable against one.", "Through its 4 O, Cu shares corners with 2 Cu (Cu–O–Cu 127°) and 4 S. Through its 3 O, S shares corners with 4 Cu.", "The strongest bonds, judged by their lengths, form layers, and the shortest contact between those is O–O at 3.20 Å.", "Another structure of this formula, one built by analogy in space group Pnma, lies 21 meV per atom below the crystal. That structure has a formation energy of −1.040 eV per atom and 10.9 Å³ per atom, and is listed with 20 atoms in its primitive cell. On its own mesh of k-points, that structure's gap is 0.8 eV in r²SCAN+rVV10 (a full calculation may find another magnetic order, and a gap that differs by about 1 eV).", "The CuS in the mixture lies 8 meV per atom below a measured form, which is in space group P6_3/mmc (COD 9009723)."]}, "run_times": {"relaxation_and_ground_state": ["The learned potential PET-MAD, first guess at the structure, which DFT may not use (10 atoms): 17 s on 4 vCPUs (AMD EPYC).", "r²SCAN+rVV10 single point, 6 runs (10 atoms): from 8 s (144 k-points, light settings) to 14 s (144 k-points, spin-polarised, light settings) on 4 vCPUs (AMD EPYC), summing to 72 s.", "r²SCAN+rVV10 single point, 20 runs (spin-polarised): from 5 s (20 atoms, 72 k-points, light settings) to 15 s (20 atoms, 90 k-points, light settings) on 16 vCPUs (AMD EPYC), summing to 2.8 min.", "r²SCAN+rVV10 relaxation, 6 runs (spin-polarised): from 8 s (10 atoms, 64 k-points, 2 steps) to 17 s (10 atoms, 144 k-points, 9 steps) on 16 vCPUs (AMD EPYC), summing to 83 s.", "r²SCAN+rVV10 single point with band energies, 2 runs (20 atoms, 144 k-points, spin-polarised): 15 s (bands at 22 k-points) and 22 s (bands at 89 k-points) on 16 vCPUs (AMD EPYC).", "Together these used 83 vCPU-minutes."]}}